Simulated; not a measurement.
{"formula": "Ti3IrGa2", "space_group": "P4/mmm", "property": "relaxed structure and formation energy", "method": {"name": "r²SCAN", "program": "dft", "known_error": "On alloys and other crystals with few anions or none in our tests, it missed measured formation enthalpies by 0.05 eV per atom and volumes by 1.5% on average. Its competing phases and elements may have used any of our builds. Put on one zero, their energies agreed within 0.13 meV per atom in nine of ten, but about one magnetic run in fifty ended in another state."}, "notes": ["A learned potential took the relaxation's first steps, and DFT finished it. No distortion of lower symmetry was looked for, except any that an order of spins or orbitals brings, so the crystal may be unstable against one.", "The values with spin–orbit coupling rest on a further run, with no atom moved and the spins started along c. All the others leave it out.", "The hull is built from a list of measured and predicted phases of these elements, in the same method. Most of those were relaxed by a learned potential and then loosely by DFT, which in a few left the potential's cell as it was.", "In our tests the cohesive energies of 22 transition metals missed by 0.4 eV per atom on average, and a compound carries its elements' errors in proportion.", "The states at the Fermi level are averaged over about 0.1 eV.", "A label such as Ti1 counts that element's sites, in the structure's order.", "The formation energy is relative to ω-Ti (lower in r²SCAN than its usual form), fcc Ir and α-Ga.", "Our list of phases has no other structure of this formula, so none was compared."], "caution": "Some of these results are doubtful; see the notes after them.", "structure": {"cell": {"a": 3.314, "c": 8.406}, "sites": [["Ti", "1a", 0, 0, 0], ["Ti", "2g", 0, 0, 0.3365], ["Ir", "1d", 0.5, 0.5, 0.5], ["Ga", "2h", 0.5, 0.5, 0.1734]], "relaxed_in": "r²SCAN", "before_relaxation": {"source": "a calculated one from the Alexandria database", "space_group": "P4/mmm", "cell": {"a": 3.32, "c": 8.5}, "sites": [["Ti", "1a", 0, 0, 0], ["Ti", "2g", 0, 0, 0.3356], ["Ir", "1d", 0.5, 0.5, 0.5], ["Ga", "2h", 0.5, 0.5, 0.1738]]}}, "values": {"formation_energy_eV_per_atom": -0.575, "energy_above_hull_meV_per_atom": 106, "cohesive_energy_eV_per_atom": 5.05, "band_gap_eV": 0.0, "states_at_fermi_level_per_eV_per_atom": 0.69, "unenhanced_sommerfeld_coefficient_mJ_per_K2_per_mol_of_atoms": 1.63, "density_g_per_cm3": 8.55, "volume_Å3_per_atom": 15.39, "magnetic_order": "ferrimagnetic", "kind_of_order_is_decided_in_this_method": false, "net_moment_μB_per_formula_unit": 0.11, "formation_energy_with_spin_orbit_eV_per_atom": -0.575, "band_gap_with_spin_orbit_eV": 0.0, "dimensions_of_bonding": 3, "is_polar": false, "nearest_neighbours_Å": {"Ti–Ga": 2.71, "Ti–Ir": 2.72}, "neighbours": {"Ti1": "8 Ga at 2.76 Å and 6 Ti (2 at 2.83 and 4 at 3.31 Å)", "Ti2": "4 Ga at 2.71 Å, 4 Ir at 2.72 Å and 6 Ti (1 at 2.75, 1 at 2.83 and 4 at 3.31 Å)", "Ir": "8 Ti at 2.72 Å and 2 Ga at 2.75 Å", "Ga": "8 Ti (4 at 2.71 and 4 at 2.76 Å), 1 Ir at 2.75 Å and 1 Ga at 2.92 Å"}, "shortest_distances_of_other_pairs_Å": {"Ir–Ir": 3.31}, "lowest_mixture_of_other_formulas": [{"formula": "Ti5Ga3", "space_group": "I4/mcm", "share_of_atoms": 0.5, "formation_energy_eV_per_atom": -0.507, "structure_is_from": "the Materials Project"}, {"formula": "TiIrGa", "space_group": "P-62m", "share_of_atoms": 0.438, "formation_energy_eV_per_atom": -0.865, "structure_is_from": "Alexandria"}, {"formula": "Ti2Ir", "space_group": "I4/mmm", "share_of_atoms": 0.062, "formation_energy_eV_per_atom": -0.781, "structure_is_by_analogy": true}], "energy_above_that_mixture_meV_per_atom": 106}, "notes_on_the_results": {"notes": ["Another order lies about as low in the rougher runs, and the net moment is small, so the kind of order isn't decided.", "DFT often gives a metal weak moments that the real one lacks, so this one's may not be real.", "Its states at the Fermi level have no value with spin–orbit coupling, since the ground state and the further runs with it and without it don't all have the same net moment, which may or may not be the coupling's doing."]}, "run_times": {"relaxation_and_ground_state": ["The learned potential PET-MAD, first guess at the structure, which DFT may not use (6 atoms): 13 s on 4 vCPUs (AMD EPYC).", "r²SCAN single point, 16 runs: from 6 s (6 atoms, 384 k-points, light settings) to 31 s (6 atoms, 972 k-points, spin-polarised) on 4 vCPUs (Intel Xeon), summing to 4.8 min.", "r²SCAN single point, 2 runs (12 atoms, spin-polarised): 18 s (256 k-points, light settings) and 20 s (486 k-points) on 16 vCPUs (Intel Xeon).", "r²SCAN relaxation, 2 runs (6 atoms, 384 k-points): 27 s (6 steps) and 52 s (spin-polarised, 5 steps) on 4 vCPUs (Intel Xeon).", "r²SCAN relaxation (12 atoms, 486 k-points, spin-polarised, 4 steps): 21 s on 16 vCPUs (Intel Xeon).", "r²SCAN single point, 2 runs (12 atoms, 243 k-points, spin-polarised, light settings): 56 to 76 s each on 4 vCPUs (Intel Xeon).", "r²SCAN single point (12 atoms, 256 k-points, spin-polarised, light settings): 35 s on 16 vCPUs (Intel Xeon).", "r²SCAN single point with band energies (6 atoms, 972 k-points, bands at 234 k-points, spin-polarised): 17 s on 16 vCPUs (Intel Xeon).", "r²SCAN single point with density of states (6 atoms, 216 k-points, 1,728-point k-mesh for the density of states, spin-polarised): 46 s on 4 vCPUs (Intel Xeon).", "r²SCAN+SOC single point with density of states (6 atoms, 216 k-points, 1,728-point k-mesh for the density of states): 20 s on 16 vCPUs (Intel Xeon).", "Together these used 72 vCPU-minutes."]}}